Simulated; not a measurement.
{"material": "Au(001) on IrO₂(100) (rutile structure)", "family": "metal films on metallic oxides", "design": {"metal": "Au(001)", "substrate": "IrO2(100)"}, "interface": "Au(001) on IrO₂(100) (rutile structure)", "metal_structure": "fcc", "model": "A clean film on a clean face, at 0 K. It is strained to a common cell with at least six of its atoms to a layer, and never to a smaller one or a multiple of that, even where the two lattices match, so it usually meets the face at many different sites. The work of adhesion is the work to part them, or twice the metal's surface energy if that is less. The contact angle follows from it by the Young–Dupré equation.", "method": "r²SCAN+rVV10 with PAW at 450 eV, in the DFT code. The learned potential PET-MAD searched for the face's reconstruction and the film's placing, and DFT relaxed the lowest that it found, with the ceramic's lower half held and the film's outer layers rigid. There is no dipole correction. Each material's crystal and surface energy, and an insulator's band edges, were calculated once beforehand, and aren't among this design's timed runs.", "check_against_measurements": {"summary": "No measurement of wetting was found for these crystals, so the values are unchecked. On insulating oxides and halides, the same method's changes were 0.73 J/m² off, against 0.84 for predicting none.", "properties": {}}, "known_limit": "There is no Hubbard U, and no spin unless the metal is a magnet, so the oxide's metal ions at the cut face may be poorly described.", "caution": "Some of these results are doubtful; see the notes after them.", "work_of_adhesion_J_per_m2": 1.53, "work_to_part_J_per_m2": 1.53, "work_to_part_before_sides_relax_J_per_m2": 2.1, "work_to_part_by_PET_MAD_J_per_m2": 0.74, "given_back_as_sides_relax_J_per_m2": {"film": 0.27, "ceramic": 0.29}, "contact_angle_degrees": 84, "metal_surface_energy_J_per_m2": 1.39, "ceramic_surface_energy_mean_of_both_faces_J_per_m2": 2.69, "first_layer_above_highest_ceramic_atom_angstrom": 1.68, "first_layer_to_nearest_ceramic_atom": {"Au–O": {"least_angstrom": 2.07, "mean_angstrom": 2.47, "film_atoms": 10, "film_atoms_near_the_least": 6, "near_means_within_angstrom": 0.35}, "Au–Ir": {"least_angstrom": 2.66, "mean_angstrom": 2.96, "film_atoms": 10, "film_atoms_near_the_least": 7, "near_means_within_angstrom": 0.35}}, "in_the_top_angstrom_of_a_cell_of_the_bare_face": "1 O and 1 Ir", "area_angstrom2": 84.8, "film_principal_strains": [0.0337, -0.0242], "angle_as_laid_between_film_shortest_in_plane_bond_and_face_shortest_repeat_degrees": 17.5, "k_mesh": [3, 3, 1], "crystals": ["IrO₂ is indexed in P42/mnm, with a = 4.473 Å, c = 3.159 Å, as DFT relaxed it. It started from the Crystallography Open Database's entry 2101854, which PET-MAD relaxed first."], "structure_relaxed_by_PET_MAD": {"cell_angstrom": [[-8.946, 0.0, 0.0], [0.0, -9.477, 0.0], [0.0, 0.0, 27.587]], "elements": ["O", "O", "O", "O", "O", "O", "Ir", "Ir", "Ir", "Ir", "Ir", "Ir", "O", "O", "O", "O", "O", "O", "O", "O", "O", "O", "O", "O", "Ir", "Ir", "Ir", "Ir", "Ir", "Ir", "O", "O", "O", "O", "O", "O", "O", "O", "O", "O", "O", "O", "Ir", "Ir", "Ir", "Ir", "Ir", "Ir", "O", "O", "O", "O", "O", "O", "O", "O", "O", "O", "O", "O", "Ir", "Ir", "Ir", "Ir", "Ir", "Ir", "O", "O", "O", "O", "O", "O", "Au", "Au", "Au", "Au", "Au", "Au", "Au", "Au", "Au", "Au", "Au", "Au", "Au", "Au", "Au", "Au", "Au", "Au", "Au", "Au", "Au", "Au", "Au", "Au", "Au", "Au", "Au", "Au", "Au", "Au", "Au", "Au", "Au", "Au", "Au", "Au", "Au", "Au", "Au", "Au"], "positions_angstrom": [[-2.95, -6.321, 5.5], [-7.423, -6.321, 5.5], [-2.95, -3.162, 5.5], [-7.423, -3.162, 5.5], [-2.95, -0.003, 5.5], [-7.423, -0.003, 5.5], [-2.269, -4.742, 6.424], [-6.742, -4.742, 6.424], [-2.269, -1.583, 6.424], [-6.742, -1.583, 6.424], [-2.269, -7.901, 6.424], [-6.742, -7.901, 6.424], [-1.324, -6.321, 7.242], [-5.797, -6.321, 7.242], [-1.324, -3.162, 7.242], [-5.797, -3.162, 7.242], [-1.324, -0.002, 7.242], [-5.797, -0.002, 7.242], [-3.548, -4.739, 7.863], [-8.022, -4.739, 7.863], [-3.548, -1.58, 7.863], [-8.022, -1.58, 7.863], [-3.548, -7.899, 7.863], [-8.022, -7.899, 7.863], [-8.946, -6.319, 8.658], [-4.473, -6.319, 8.658], [-8.946, -3.16, 8.658], [-4.473, -3.16, 8.658], [-8.946, -0.0, 8.658], [-4.473, -0.0, 8.658], [-0.856, -4.739, 9.526], [-5.329, -4.739, 9.526], [-0.856, -1.58, 9.526], [-5.329, -1.58, 9.526], [-0.856, -7.898, 9.526], [-5.329, -7.898, 9.526], [-3.129, -6.32, 10.096], [-7.594, -6.32, 10.09], [-3.131, -3.163, 10.097], [-7.592, -3.157, 10.089], [-3.129, 0.003, 10.09], [-7.599, -0.002, 10.097], [-2.226, -4.745, 10.951], [-6.687, -4.738, 10.934], [-2.228, -1.581, 10.93], [-6.689, -1.578, 10.938], [-2.227, -7.888, 10.942], [-6.689, -7.896, 10.94], [-1.289, -6.335, 11.703], [-5.767, -6.31, 11.71], [-1.298, -3.152, 11.689], [-5.771, -3.163, 11.725], [-1.323, 0.003, 11.728], [-5.762, 0.002, 11.692], [-3.502, -4.747, 12.453], [-7.986, -4.733, 12.38], [-3.519, -1.559, 12.387], [-7.977, -1.584, 12.412], [-3.514, -7.883, 12.421], [-7.953, -7.901, 12.435], [0.062, -6.312, 13.199], [-4.458, -6.318, 13.225], [0.035, -3.164, 13.16], [-4.442, -3.137, 13.203], [-0.01, 0.002, 13.153], [-4.447, 0.015, 13.192], [-0.99, -4.755, 13.783], [-5.359, -4.73, 14.014], [-0.867, -1.618, 13.991], [-5.412, -1.553, 13.899], [-0.824, -7.871, 14.019], [-5.438, -7.917, 13.914], [-12.115, -9.323, 15.512], [-9.22, -8.896, 15.94], [-6.492, -8.168, 15.848], [-12.378, -6.667, 15.648], [-11.567, -11.908, 15.199], [-7.995, -12.533, 15.639], [-5.784, -10.894, 16.02], [-10.321, -4.849, 15.836], [-7.534, -15.212, 15.416], [-13.497, -13.607, 16.032], [-13.618, -8.908, 17.944], [-10.96, -7.954, 17.92], [-8.296, -6.96, 17.874], [-5.6, -6.1, 17.808], [-12.653, -11.716, 17.92], [-10.034, -10.829, 17.77], [-7.424, -9.85, 17.951], [-11.818, -14.613, 18.063], [-9.092, -13.576, 18.078], [-6.419, -12.751, 18.012], [-11.808, -9.845, 20.037], [-9.124, -8.898, 20.037], [-6.441, -7.95, 20.037], [-12.703, -7.002, 20.037], [-10.914, -12.688, 20.037], [-8.23, -11.741, 20.037], [-5.546, -10.793, 20.037], [-10.019, -6.054, 20.037], [-7.335, -14.584, 20.037], [-13.598, -13.636, 20.037], [-13.598, -8.898, 22.087], [-10.914, -7.95, 22.087], [-8.23, -7.002, 22.087], [-5.546, -6.054, 22.087], [-12.703, -11.741, 22.087], [-10.019, -10.793, 22.087], [-7.335, -9.845, 22.087], [-11.808, -14.584, 22.087], [-9.124, -13.636, 22.087], [-6.441, -12.688, 22.087]]}, "structure_relaxed_by_DFT": {"cell_angstrom": [[-8.946, 0.0, 0.0], [0.0, -9.477, 0.0], [0.0, 0.0, 27.587]], "elements": ["O", "O", "O", "O", "O", "O", "Ir", "Ir", "Ir", "Ir", "Ir", "Ir", "O", "O", "O", "O", "O", "O", "O", "O", "O", "O", "O", "O", "Ir", "Ir", "Ir", "Ir", "Ir", "Ir", "O", "O", "O", "O", "O", "O", "O", "O", "O", "O", "O", "O", "Ir", "Ir", "Ir", "Ir", "Ir", "Ir", "O", "O", "O", "O", "O", "O", "O", "O", "O", "O", "O", "O", "Ir", "Ir", "Ir", "Ir", "Ir", "Ir", "O", "O", "O", "O", "O", "O", "Au", "Au", "Au", "Au", "Au", "Au", "Au", "Au", "Au", "Au", "Au", "Au", "Au", "Au", "Au", "Au", "Au", "Au", "Au", "Au", "Au", "Au", "Au", "Au", "Au", "Au", "Au", "Au", "Au", "Au", "Au", "Au", "Au", "Au", "Au", "Au", "Au", "Au", "Au", "Au"], "positions_angstrom": [[-2.95, -6.321, 5.5], [-7.423, -6.321, 5.5], [-2.95, -3.162, 5.5], [-7.423, -3.162, 5.5], [-2.95, -0.003, 5.5], [-7.423, -0.003, 5.5], [-2.269, -4.742, 6.424], [-6.742, -4.742, 6.424], [-2.269, -1.583, 6.424], [-6.742, -1.583, 6.424], [-2.269, -7.901, 6.424], [-6.742, -7.901, 6.424], [-1.324, -6.321, 7.242], [-5.797, -6.321, 7.242], [-1.324, -3.162, 7.242], [-5.797, -3.162, 7.242], [-1.324, -0.002, 7.242], [-5.797, -0.002, 7.242], [-3.548, -4.739, 7.863], [-8.022, -4.739, 7.863], [-3.548, -1.58, 7.863], [-8.022, -1.58, 7.863], [-3.548, -7.899, 7.863], [-8.022, -7.899, 7.863], [-8.946, -6.319, 8.658], [-4.473, -6.319, 8.658], [-8.946, -3.16, 8.658], [-4.473, -3.16, 8.658], [-8.946, -0.0, 8.658], [-4.473, -0.0, 8.658], [-0.856, -4.739, 9.526], [-5.329, -4.739, 9.526], [-0.856, -1.58, 9.526], [-5.329, -1.58, 9.526], [-0.856, -7.898, 9.526], [-5.329, -7.898, 9.526], [-3.121, -6.316, 10.099], [-7.583, -6.318, 10.091], [-3.123, -3.164, 10.096], [-7.582, -3.153, 10.088], [-3.118, 0.006, 10.089], [-7.589, 0.004, 10.094], [-2.224, -4.743, 10.939], [-6.688, -4.735, 10.922], [-2.227, -1.581, 10.918], [-6.69, -1.57, 10.931], [-2.222, -7.89, 10.928], [-6.69, -7.897, 10.935], [-1.269, -6.336, 11.674], [-5.77, -6.305, 11.703], [-1.284, -3.148, 11.655], [-5.772, -3.16, 11.7], [-1.289, 0.0, 11.681], [-5.758, 0.005, 11.673], [-3.505, -4.744, 12.408], [-7.977, -4.723, 12.349], [-3.512, -1.565, 12.359], [-7.972, -1.555, 12.39], [-3.496, -7.881, 12.392], [-7.953, -7.895, 12.41], [0.064, -6.301, 13.169], [-4.448, -6.316, 13.178], [0.044, -3.148, 13.117], [-4.443, -3.143, 13.157], [-0.003, 0.023, 13.127], [-4.42, 0.014, 13.161], [-1.028, -4.737, 13.667], [-5.378, -4.727, 13.966], [-0.884, -1.599, 13.925], [-5.456, -1.554, 13.795], [-0.851, -7.861, 13.971], [-5.452, -7.919, 13.829], [-12.068, -9.332, 15.478], [-9.202, -8.964, 15.867], [-6.578, -8.056, 15.71], [-12.455, -6.709, 15.665], [-11.561, -11.912, 15.165], [-8.134, -12.315, 15.66], [-5.779, -10.8, 15.893], [-10.408, -4.877, 15.69], [-7.546, -15.015, 15.432], [-13.535, -13.601, 15.963], [-13.668, -8.871, 17.799], [-10.981, -7.989, 17.791], [-8.305, -7.021, 17.755], [-5.633, -6.091, 17.699], [-12.705, -11.67, 17.787], [-10.05, -10.917, 17.631], [-7.44, -9.884, 17.826], [-11.843, -14.611, 17.938], [-9.114, -13.669, 17.924], [-6.46, -12.737, 17.859], [-11.838, -9.869, 19.848], [-9.154, -8.921, 19.848], [-6.47, -7.973, 19.848], [-12.733, -7.026, 19.848], [-10.943, -12.712, 19.848], [-8.259, -11.764, 19.848], [-5.576, -10.816, 19.848], [-10.049, -6.078, 19.848], [-7.365, -14.608, 19.848], [-13.627, -13.66, 19.848], [-13.627, -8.921, 21.898], [-10.943, -7.973, 21.898], [-8.26, -7.026, 21.898], [-5.576, -6.078, 21.898], [-12.733, -11.764, 21.898], [-10.049, -10.816, 21.898], [-7.365, -9.869, 21.898], [-11.838, -14.608, 21.898], [-9.154, -13.66, 21.898], [-6.47, -12.712, 21.898]]}, "notes_on_the_results": {"warnings": ["The first layer's atoms have moved sideways against one another by 0.6 Å in rms, so that layer has turned or rearranged under the rest of the film, and the results are for that structure. In PET-MAD this placing takes 0.74 J/m² to part, against a median of 0.73 for all 16."]}, "run_times": ["search of a film's placings with PET-MAD (112 atoms): 127 s on 16 vCPUs (AMD EPYC).", "r²SCAN+rVV10 relaxation of a slab, 5 runs (40 to 112 atoms): 52 to 521 s each on 16 vCPUs (AMD EPYC)."]}